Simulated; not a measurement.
{"formula": "MnMoSe4", "space_group": "P-6m2", "property": "electric field gradients and quadrupole couplings", "method": {"name": "r²SCAN+rVV10", "program": "dft", "known_error": "In our tests on 74 crystals, none a known magnet or with a U, 83 quadrupole couplings lay typically 10% from the measured ones, but small ones can be far off, and in four salts with nearly degenerate d orbitals Fe's Mössbauer splittings were mostly 1.6 to 3 times too large."}, "notes": ["The gradients are for atoms at rest. Vzz is the tensor's principal value of largest size. A coupling is the size of eQVzz/h, for the isotope's tabulated quadrupole moment Q (Stone, IAEA, INDC(NDS)-0833, 2021). A site's number counts its element's sites in the structure's order.", "The gradients are those of the magnetic state, whose order, uneven filling of the orbitals or slight distortion can give a site a gradient or an asymmetry that the structure's symmetry forbids. Where it makes a site's atoms differ, the largest is given. An NQR line leaves out the hyperfine field of that order, which would split it.", "The remaining notes are on the crystal's structure and ground state.", "Without a U, the gap in r²SCAN+rVV10 of a compound with moments on an open d shell can be several times too narrow.", "r²SCAN+rVV10 can choose the wrong magnetic order, or give one to a crystal that really has none."], "caution": "Some of these results are doubtful; see the notes after them.", "structure": {"cell": {"a": 3.356, "c": 12.739}, "sites": [["Mn", "1a", 0, 0, 0], ["Mo", "1d", "1/3", "2/3", 0.5], ["Se", "2g", 0, 0, 0.3712], ["Se", "2h", "1/3", "2/3", 0.1184]], "relaxed_in": "r²SCAN+rVV10", "starting_structure": "a calculated one from the Open Quantum Materials Database"}, "values": {"sites": {"Mn": {"Vzz_1e21_V_per_m2": 2.01, "asymmetry": 0.38, "Vzz_axis": "along c", "isotope": "55Mn", "quadrupole_coupling_size_MHz": 16.1, "highest_NQR_line_MHz": 4.69}, "Mo": {"Vzz_1e21_V_per_m2": -7.81, "asymmetry": 0.05, "isotope": "95Mo", "quadrupole_coupling_size_MHz": 4.16, "highest_NQR_line_MHz": 1.25}, "Se1": {"Vzz_1e21_V_per_m2": -10.7, "asymmetry": 0.0}, "Se2": {"Vzz_1e21_V_per_m2": -1.19, "asymmetry": 0.87}}}, "ground_state": {"method": "r²SCAN+rVV10", "program": "dft", "energy_above_hull_meV_per_atom": 75, "magnetic_order": "antiferromagnetic"}, "notes_on_the_results": {"notes": ["By Löwdin's projections, Mn's d orbitals hold 5.60 electrons, and dxy + dx²−y² − (dxz + dyz)/2 − dz² is +0.16, with z along the axis of Vzz. These counts move charge from anions to cations, so they compare only between sites with like neighbours, and to about 0.03 electron. A positive imbalance makes Vzz more positive, but uneven p orbitals, which aren't counted, often outweigh it.", "Where the asymmetry is near 1, Vzz's sign and axis say little.", "The remaining notes are on the crystal's structure and ground state.", "A non-collinear magnetic order, of which none was calculated, is likely to be lower.", "In its magnetic order, a distortion strains the crystal by up to 0.2% and shifts atoms by up to 0.04 Å, which is averaged out in the structure that is given."]}, "run_times": {"this_property": ["r²SCAN+rVV10 single point with electric field gradients (24 atoms, 80 k-points, spin-polarised): 79 s on 16 vCPUs (AMD EPYC).", "r²SCAN+rVV10 single point (24 atoms, 80 k-points, spin-polarised): 99 s on 16 vCPUs (AMD EPYC).", "Together these used 47 vCPU-minutes."]}}